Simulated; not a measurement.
{"formula": "GdScO3", "space_group": "Pnma", "property": "the electronic and static permittivities, Born charges and optical vibrations at Γ", "method": {"name": "the dielectric response, starting from the crystal as relaxed in r²SCAN+D4", "program": "our DFT code", "run_in": "r²SCAN+D4, with HSE06's ε∞", "by_quantity": ["birefringence: HSE06, on the structure from r²SCAN+D4, of the electrons alone, at long wavelengths; in size", "electronic permittivity: HSE06, on the structure from r²SCAN+D4", "refractive index: HSE06, on the structure from r²SCAN+D4, of the electrons alone, at long wavelengths"], "in_general": "Perturbation theory gives the electronic permittivity and, except in most magnets, the Born charges. Where it can't take the ground state's functional, another stands in. Harmonic vibrations give the ions' part. Against measurements, r²SCAN's electronic permittivity was typically 5% off (HSE06's 2%), at worst 31% high or 66% low, and the top frequency 3%. Across 120 crystals, r²SCAN's static permittivity was typically 4% off below 20, and 21% above. Our DFT code gives the electrons' response and force constants. A repeat uses VASP. Our own scripts take slopes where runs give only forces or Berry phases, impose symmetry and sum rules, find the modes, and apply Gonze and Lee's formulas."}, "caution": "Some of these results are doubtful; see the notes after them.", "structure": {"cell": {"a": 5.737, "b": 7.922, "c": 5.466}, "sites": [["Gd", "4c", 0.0607, 0.25, 0.4821], ["Sc", "4a", 0, 0, 0], ["O", "4c", 0.4501, 0.25, 0.6219], ["O", "8d", 0.1953, 0.5637, 0.6928]], "relaxed_in": "r²SCAN+D4", "starting_structure": "a measured one from the Crystallography Open Database"}, "values": {"electronic_permittivity": "4.21 (in HSE06, on the structure from r²SCAN+D4)", "static_permittivity": 25.3, "refractive_index": "2.052 (in HSE06, on the structure from r²SCAN+D4)", "birefringence": "0.049 (in HSE06, on the structure from r²SCAN+D4)", "lowest_optical_vibration_at_Γ_in_cm⁻¹": "84 (in r²SCAN+D4)", "highest_vibration_at_Γ_without_the_longitudinal_shift_in_cm⁻¹": "670 (in r²SCAN+D4)", "highest_vibration_at_Γ_with_the_longitudinal_shift_in_cm⁻¹": 702}, "notes_on_the_results": {"notes": ["Our DFT code calculated the vibrations at Γ and the Born charges in r²SCAN+D4, from the forces and the Berry phases with atoms moved, for the relaxed crystal, in its magnetic order. Perturbation theory here doesn't take that functional with spin, so the electronic permittivity is HSE06's, on the same structure. The field's k-mesh was a little too coarse. So the response is corrected by half of the change that PBEsol shows from that mesh to a converged one, since HSE06's electronic permittivity changed by about that share in our tests. Uncorrected, its mean is 4.20. In our tests HSE06's electronic permittivity was 5% below the measured one in MnO, and 7 to 25% below PBEsol+U's in four oxides.", "Electronic permittivity ε∞, with the ions held: 4.26 along a, 4.08 along b and 4.29 along c, with a mean of 4.21. Well below the gap and above the vibrations, the mean gives a refractive index of 2.052, and the birefringence is 0.049.", "Born charges in e, as means over directions: Gd +3.92 (principal values +3.57, +3.90 and +4.30), Sc +4.01, O1 −2.66 (principal values −3.02, −3.00 and −1.98), O2 −2.63 (principal values −3.25, −2.52 and −2.14).", "Static permittivity, with the ions free and the cell held: 21.8 along a, 28.5 along b and 25.6 along c, with a mean of 25.3. Of the 21.1 that the ions add to the mean, 5.16 comes from the vibration at 126 cm⁻¹ (kinetic energy 69% O, 20% Gd and 11% Sc), 3.68 from that at 168 cm⁻¹ (56% O, 29% Gd and 16% Sc) and 1.99 from that at 195 cm⁻¹ (42% O, 33% Gd and 25% Sc). The lowest vibration that adds 0.1 or more is at 99 cm⁻¹ (83% Gd and 12% Sc), and adds 0.29. The polar vibrations' mean frequency, weighted by what each adds and taken over inverse squares, is 179 cm⁻¹.", "Optical vibrations at Γ, without the longitudinal shift, run from 84 to 670 cm⁻¹, and number 57. The lowest one's kinetic energy is 77% Gd and 17% O, and the highest one's 100% O. With the field that a long polar wave brings, the highest frequency in any direction is 702 cm⁻¹, and that vibration's kinetic energy is 76% O and 20% Sc.", "For comparison, the crystal was relaxed again and calculated wholly in PBEsol, without dispersion forces. Its volume there is 1.0% smaller. That gives a mean electronic permittivity of 5.06 and a static one of 28.1, with the lowest vibration at 81 cm⁻¹."], "on_the_method": {"caveats": ["Our DFT code calculated the vibrations at Γ and the Born charges in r²SCAN+D4, from the forces and the Berry phases with atoms moved, for the relaxed crystal, in its magnetic order. Perturbation theory here doesn't take that functional with spin, so the electronic permittivity is HSE06's, on the same structure. The field's k-mesh was a little too coarse. So the response is corrected by half of the change that PBEsol shows from that mesh to a converged one, since HSE06's electronic permittivity changed by about that share in our tests. Uncorrected, its mean is 4.20. In our tests HSE06's electronic permittivity was 5% below the measured one in MnO, and 7 to 25% below PBEsol+U's in four oxides."]}}, "run_times": {"this_calculation": ["Our DFT code, r²SCAN+D4 finite-difference Γ-point phonons with their ground state (20 atoms, 36 k-points, spin-polarised): 9.2 min on 16 vCPUs (AMD EPYC).", "Our DFT code, r²SCAN+D4 single point with Berry-phase polarisation (20 atoms, 60 k-points, spin-polarised): 1.9 min on 4 vCPUs (AMD EPYC).", "Our DFT code, r²SCAN+D4 single point with Berry-phase polarisation, 17 runs (20 atoms, 60 k-points, spin-polarised): 42 s to 2.1 min each on 16 vCPUs, summing to 25 min.", "Our DFT code, HSE06 single point (20 atoms, 18 k-points, spin-polarised): 45 s on 16 vCPUs (AMD EPYC).", "Our DFT code, HSE06 DFPT permittivity and Born charges with their ground state (20 atoms, 18 k-points, spin-polarised): 23 min on 32 vCPUs (AMD EPYC).", "Our DFT code, PBEsol single point, 3 runs (20 atoms, spin-polarised): from 17 s (36 k-points) to 98 s (150 k-points) on 4 vCPUs, summing to 3.0 min.", "Our DFT code, PBEsol single point with band energies, 3 runs (20 atoms, 150 k-points, spin-polarised): from 21 s (bands at 70 k-points) to 46 s (bands at 74 k-points) on 16 vCPUs, summing to 90 s.", "Our DFT code, PBEsol single point with band energies (20 atoms, 150 k-points, bands at 4 k-points, spin-polarised): 59 s on 4 vCPUs (Intel Xeon).", "Our DFT code, PBEsol DFPT permittivity and Born charges with their ground state, 2 runs (20 atoms, spin-polarised): 40 s (18 k-points) and 2.2 min (36 k-points, 144-point k-mesh for the field's response in a reduced basis) on 16 vCPUs (AMD EPYC).", "Our DFT code, PBEsol relaxation (20 atoms, 36 k-points, spin-polarised, 8 steps): 25 s on 16 vCPUs (AMD EPYC).", "Our DFT code, PBEsol DFPT Γ-point phonons, permittivity and Born charges with their ground state (20 atoms, 36 k-points, 144-point k-mesh for the field's response in a reduced basis, spin-polarised): 7.5 min on 16 vCPUs (AMD EPYC).", "Together these used 25 vCPU-hours."]}}